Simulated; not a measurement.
{"material": "monolayer WS₂ on AuIn₂(111)", "family": "contacts to monolayer semiconductors", "design": {"channel": "WS2", "contact": "AuIn2", "face": null}, "system": "monolayer WS₂ on AuIn₂(111)", "channel": "WS₂", "contact": "AuIn₂", "contact_structure": "fluorite", "contact_face": "(111)", "method": "One unstrained sheet on a slab of the contact, relaxed in r²SCAN+rVV10 by our DFT code, with 0.1 eV of Gaussian smearing, from a structure that the learned potential PET-MAD had chosen and relaxed. The free sheet's HSE06 band edges, with spin–orbit shifts from r²SCAN in VASP, are placed by the electrostatic potential at the sheet's innermost atoms. The values are the cells' weighted mean.", "check_against_measurements": {"summary": "Against published spectra of 18 monolayers on clean conductors (such as those of Bruix et al.), hole barriers were 0.20 eV off (root mean square, and 0.64 at worst), and the change from one channel to another 0.13 eV off, while three monolayer transistors' electron barriers (Xing et al. and Liu et al.) were 0.16 to 0.63 eV under the calculated ones. The change from one contact to another is much less sure: in those spectra it was 0.23 eV off, no better than predicting no change (0.20), and in devices, mostly of thicker flakes that were calculated as one sheet, it was 0.34 eV off against 0.42, a gain that rests on one laboratory's series, with only 5 of 14 large calculated changes measured at half their size or more. One more measured contact gave no result, as its relaxation didn't settle. A later comparison, with one spectrum each of MoSSe, WSSe, PtTe₂, phosphorene, arsenene and PbI₂ (such as that of Sakano et al.), was worse: their hole barriers were 0.38 eV off (0.73 for phosphorene), and a change of channel 0.41 eV, against 0.73 for predicting none. Beyond those, only the dichalcogenides of Mo and W, PtSe₂, InSe and GaSe were compared. The other properties, the metallic compounds and most of the other contacts weren't.", "properties": {"electron barrier": {"bar": "missed, with an error of 0.23 eV in a change of contact in spectra, against 0.20 for predicting no change, though it met the bar in devices and, over all the spectra, for a change of channel", "least_change_taken_as_resolved": "0.45 eV"}, "hole barrier": {"bar": "missed, with an error of 0.23 eV in a change of contact in spectra, against 0.20 for predicting no change, though it met the bar in devices and, over all the spectra, for a change of channel", "least_change_taken_as_resolved": "0.45 eV"}}, "failed": {"a barrier's change between two contacts, against spectra": "an error in a change of 0.23 eV, against a bar of 0.40 and 0.20 for predicting no change, though it beat that against devices"}}, "limits": "This is an ideal, clean and static contact to an undoped sheet, unlike a metal that is evaporated straight onto one. The free sheet's edges are moved rigidly, which leaves out the contact's screening of the gap and the mixing of their states. Barriers read from transistors can be far lower. Only pure Fe, Co and Ni have spin, and no charge density wave is looked for, though a contact's free top layer can relax into one. The sheet can shift one thin slab's work function by up to about 0.3 eV.", "definitions": "The electron barrier is the sheet's conduction edge less the Fermi level, and the hole barrier the Fermi level less its valence edge. The spacing is between the two facing planes of atoms. The work of separation parts the two without letting either relax.", "free_sheet": {"structure": "2H", "lattice_A": [3.17, 3.17], "ionisation_energy_eV": 5.89, "electron_affinity_eV": 3.823}, "values": {"electron_barrier_eV": 0.548, "hole_barrier_eV": 1.519, "work_function_of_slab_underside_eV": 4.21, "vacuum_level_change_on_adding_sheet_eV": 0.193, "rigid_work_of_separation_J_per_m2": 0.409, "spacing_between_outer_planes_A": 2.856}, "cells": [{"contact_thickness": "9 planes", "contact_strains": [-0.0023, -0.0023], "area_A2": 165.3, "weight": 0.5, "values": {"electron_barrier_eV": 0.569, "hole_barrier_eV": 1.497, "work_function_of_slab_underside_eV": 4.222, "vacuum_level_change_on_adding_sheet_eV": 0.201, "rigid_work_of_separation_J_per_m2": 0.403, "spacing_between_outer_planes_A": 2.874}, "largest_force_eV_per_A": 0.009, "structure_from_learned_potential": {"cell_A": [[-11.093, 8.235, 0.0], [-1.585, -13.725, 0.0], [0.0, 0.0, 29.376]], "symbols": ["W", "S", "S", "W", "S", "S", "W", "S", "S", "W", "S", "S", "W", "S", "S", "W", "S", "S", "W", "S", "S", "W", "S", "S", "W", "S", "S", "W", "S", "S", "W", "S", "S", "W", "S", "S", "W", "S", "S", "W", "S", "S", "W", "S", "S", "W", "S", "S", "W", "S", "S", "W", "S", "S", "W", "S", "S", "In", "In", "In", "In", "In", "In", "In", "In", "In", "Au", "Au", "Au", "Au", "Au", "Au", "Au", "Au", "Au", "In", "In", "In", "In", "In", "In", "In", "In", "In", "In", "In", "In", "In", "In", "In", "In", "In", "In", "Au", "Au", "Au", "Au", "Au", "Au", "Au", "Au", "Au", "In", "In", "In", "In", "In", "In", "In", "In", "In", "In", "In", "In", "In", "In", "In", "In", "In", "In", "Au", "Au", "Au", "Au", "Au", "Au", "Au", "Au", "Au", "In", "In", "In", "In", "In", "In", "In", "In", "In"], "positions_A": [[-15.414, -16.608, 20.786], [-15.418, -14.784, 22.364], [-15.404, -14.773, 19.23], [-16.999, -13.87, 20.797], [-17.0, -12.036, 22.362], [-17.007, -12.029, 19.252], [-18.595, -11.116, 20.805], [-18.585, -9.29, 22.376], [-18.583, -9.289, 19.245], [-10.658, -19.361, 20.799], [-10.662, -17.523, 22.362], [-10.647, -17.523, 19.25], [-12.25, -16.608, 20.795], [-12.246, -14.783, 22.37], [-12.253, -14.773, 19.246], [-13.832, -13.861, 20.812], [-13.832, -12.032, 22.374], [-13.821, -12.034, 19.244], [-15.409, -11.116, 20.8], [-15.412, -9.293, 22.37], [-15.415, -9.293, 19.228], [-16.998, -8.386, 20.81], [-16.998, -6.544, 22.365], [-17.0, -6.56, 19.252], [-18.589, -5.628, 20.8], [-18.585, -3.802, 22.374], [-18.587, -3.796, 19.242], [-9.068, -16.602, 20.807], [-9.073, -14.777, 22.372], [-9.073, -14.775, 19.231], [-10.658, -13.868, 20.807], [-10.659, -12.036, 22.374], [-10.653, -12.044, 19.249], [-12.245, -11.122, 20.809], [-12.247, -9.289, 22.371], [-12.253, -9.295, 19.247], [-13.834, -8.376, 20.802], [-13.833, -6.544, 22.37], [-13.819, -6.54, 19.245], [-15.412, -5.629, 20.796], [-15.41, -3.799, 22.362], [-15.427, -3.794, 19.234], [-17.004, -2.886, 20.812], [-16.997, -1.052, 22.372], [-17.0, -1.064, 19.244], [-9.074, -11.121, 20.808], [-9.075, -9.287, 22.372], [-9.071, -9.28, 19.252], [-10.662, -8.372, 20.806], [-10.657, -6.544, 22.373], [-10.664, -6.549, 19.242], [-12.242, -5.63, 20.813], [-12.248, -3.794, 22.363], [-12.241, -3.812, 19.231], [-7.486, -8.37, 20.805], [-7.494, -6.543, 22.37], [-7.491, -6.547, 19.225], [-7.391, 5.471, 16.547], [-7.937, 0.912, 16.589], [-3.676, 2.728, 16.556], [-8.49, -3.661, 16.504], [-4.224, -1.797, 16.521], [-0.009, 0.008, 16.557], [-4.733, -6.414, 16.5], [-0.521, -4.557, 16.568], [-1.071, -9.165, 16.578], [-5.291, 0.626, 15.577], [-5.811, -3.962, 15.652], [-1.588, -2.141, 15.577], [-6.339, -8.536, 15.597], [-2.096, -6.715, 15.591], [-8.983, 3.351, 15.551], [-2.635, -11.283, 15.553], [-9.503, -1.211, 15.577], [-10.042, -5.806, 15.593], [-6.339, 3.05, 14.634], [-6.867, -1.525, 14.634], [-2.641, 0.305, 14.634], [-7.396, -6.1, 14.634], [-3.17, -4.27, 14.634], [-10.037, 5.795, 14.634], [-3.698, -8.845, 14.634], [-10.565, 1.22, 14.634], [-11.093, -3.355, 14.634], [-10.037, -5.795, 12.719], [-8.98, 3.355, 12.719], [-6.339, -8.54, 12.719], [-9.509, -1.22, 12.719], [-5.283, 0.61, 12.719], [-2.641, -11.285, 12.719], [-5.811, -3.965, 12.719], [-1.585, -2.135, 12.719], [-2.113, -6.71, 12.719], [-6.339, 3.05, 11.756], [-6.867, -1.525, 11.756], [-2.641, 0.305, 11.756], [-7.396, -6.1, 11.756], [-3.17, -4.27, 11.756], [-10.037, 5.795, 11.756], [-3.698, -8.845, 11.756], [-10.565, 1.22, 11.756], [-11.093, -3.355, 11.756], [-7.396, 5.49, 10.751], [-7.924, 0.915, 10.751], [-3.698, 2.745, 10.751], [-8.452, -3.66, 10.751], [-4.226, -1.83, 10.751], [0.0, 0.0, 10.751], [-4.754, -6.405, 10.751], [-0.528, -4.575, 10.751], [-1.056, -9.15, 10.751], [-11.093, -3.355, 8.874], [-10.037, 5.795, 8.874], [-7.396, -6.1, 8.874], [-10.565, 1.22, 8.874], [-6.339, 3.05, 8.874], [-3.698, -8.845, 8.874], [-6.867, -1.525, 8.874], [-2.641, 0.305, 8.874], [-3.17, -4.27, 8.874], [-7.396, 5.49, 7.852], [-7.924, 0.915, 7.852], [-3.698, 2.745, 7.852], [-8.452, -3.66, 7.852], [-4.226, -1.83, 7.852], [0.0, 0.0, 7.852], [-4.754, -6.405, 7.852], [-0.528, -4.575, 7.852], [-1.056, -9.15, 7.852], [-10.037, -5.795, 7.0], [-8.98, 3.355, 7.0], [-6.339, -8.54, 7.0], [-9.509, -1.22, 7.0], [-5.283, 0.61, 7.0], [-2.641, -11.285, 7.0], [-5.811, -3.965, 7.0], [-1.585, -2.135, 7.0], [-2.113, -6.71, 7.0]]}, "structure_after_dft": {"cell_A": [[-11.093, 8.235, 0.0], [-1.585, -13.725, 0.0], [0.0, 0.0, 29.376]], "symbols": ["W", "S", "S", "W", "S", "S", "W", "S", "S", "W", "S", "S", "W", "S", "S", "W", "S", "S", "W", "S", "S", "W", "S", "S", "W", "S", "S", "W", "S", "S", "W", "S", "S", "W", "S", "S", "W", "S", "S", "W", "S", "S", "W", "S", "S", "W", "S", "S", "W", "S", "S", "W", "S", "S", "W", "S", "S", "In", "In", "In", "In", "In", "In", "In", "In", "In", "Au", "Au", "Au", "Au", "Au", "Au", "Au", "Au", "Au", "In", "In", "In", "In", "In", "In", "In", "In", "In", "In", "In", "In", "In", "In", "In", "In", "In", "In", "Au", "Au", "Au", "Au", "Au", "Au", "Au", "Au", "Au", "In", "In", "In", "In", "In", "In", "In", "In", "In", "In", "In", "In", "In", "In", "In", "In", "In", "In", "Au", "Au", "Au", "Au", "Au", "Au", "Au", "Au", "Au", "In", "In", "In", "In", "In", "In", "In", "In", "In"], "positions_A": [[-15.413, -16.608, 20.875], [-15.413, -14.781, 22.444], [-15.412, -14.774, 19.309], [-17.002, -13.867, 20.886], [-16.998, -12.032, 22.446], [-17.002, -12.032, 19.33], [-18.586, -11.11, 20.886], [-18.582, -9.287, 22.456], [-18.583, -9.287, 19.314], [-10.662, -19.355, 20.881], [-10.658, -17.522, 22.446], [-10.655, -17.52, 19.328], [-12.246, -16.603, 20.886], [-12.244, -14.776, 22.451], [-12.249, -14.775, 19.317], [-13.827, -13.858, 20.887], [-13.83, -12.03, 22.452], [-13.825, -12.032, 19.313], [-15.408, -11.118, 20.882], [-15.41, -9.288, 22.444], [-15.413, -9.288, 19.305], [-17.002, -8.378, 20.886], [-16.999, -6.543, 22.446], [-16.996, -6.547, 19.326], [-18.583, -5.625, 20.879], [-18.584, -3.8, 22.449], [-18.584, -3.794, 19.31], [-9.066, -16.608, 20.887], [-9.073, -14.774, 22.444], [-9.074, -14.776, 19.306], [-10.662, -13.863, 20.883], [-10.657, -12.034, 22.449], [-10.658, -12.035, 19.317], [-12.245, -11.12, 20.888], [-12.247, -9.287, 22.448], [-12.245, -9.288, 19.319], [-13.828, -8.369, 20.881], [-13.828, -6.543, 22.451], [-13.824, -6.538, 19.316], [-15.409, -5.628, 20.886], [-15.41, -3.796, 22.445], [-15.418, -3.797, 19.313], [-17.001, -2.881, 20.888], [-16.998, -1.053, 22.454], [-16.998, -1.057, 19.316], [-9.073, -11.118, 20.886], [-9.073, -9.286, 22.449], [-9.073, -9.284, 19.324], [-10.659, -8.368, 20.889], [-10.656, -6.541, 22.452], [-10.661, -6.544, 19.312], [-12.241, -5.629, 20.888], [-12.246, -3.794, 22.446], [-12.241, -3.801, 19.309], [-7.485, -8.374, 20.884], [-7.491, -6.542, 22.444], [-7.49, -6.543, 19.305], [-7.392, 5.489, 16.446], [-7.923, 0.911, 16.469], [-3.686, 2.737, 16.45], [-8.464, -3.66, 16.416], [-4.221, -1.82, 16.421], [-0.004, 0.009, 16.451], [-4.749, -6.409, 16.41], [-0.529, -4.566, 16.458], [-1.066, -9.159, 16.455], [-5.284, 0.614, 15.497], [-5.811, -3.964, 15.526], [-1.583, -2.136, 15.497], [-6.34, -8.541, 15.508], [-2.108, -6.712, 15.505], [-8.981, 3.354, 15.496], [-2.641, -11.284, 15.483], [-9.508, -1.216, 15.499], [-10.04, -5.797, 15.504], [-6.339, 3.05, 14.572], [-6.867, -1.525, 14.572], [-2.641, 0.305, 14.572], [-7.396, -6.1, 14.572], [-3.17, -4.27, 14.572], [-10.037, 5.795, 14.572], [-3.698, -8.845, 14.572], [-10.565, 1.22, 14.572], [-11.093, -3.355, 14.572], [-10.037, -5.795, 12.663], [-8.98, 3.355, 12.663], [-6.339, -8.54, 12.663], [-9.509, -1.22, 12.663], [-5.283, 0.61, 12.663], [-2.641, -11.285, 12.663], [-5.811, -3.965, 12.663], [-1.585, -2.135, 12.663], [-2.113, -6.71, 12.663], [-6.339, 3.05, 11.702], [-6.867, -1.525, 11.702], [-2.641, 0.305, 11.702], [-7.396, -6.1, 11.702], [-3.17, -4.27, 11.702], [-10.037, 5.795, 11.702], [-3.698, -8.845, 11.702], [-10.565, 1.22, 11.702], [-11.093, -3.355, 11.702], [-7.396, 5.49, 10.715], [-7.924, 0.915, 10.715], [-3.698, 2.745, 10.715], [-8.452, -3.66, 10.715], [-4.226, -1.83, 10.715], [0.0, 0.0, 10.715], [-4.754, -6.405, 10.715], [-0.528, -4.575, 10.715], [-1.056, -9.15, 10.715], [-11.093, -3.355, 8.836], [-10.037, 5.795, 8.836], [-7.396, -6.1, 8.836], [-10.565, 1.22, 8.836], [-6.339, 3.05, 8.836], [-3.698, -8.845, 8.836], [-6.867, -1.525, 8.836], [-2.641, 0.305, 8.836], [-3.17, -4.27, 8.836], [-7.396, 5.49, 7.879], [-7.924, 0.915, 7.879], [-3.698, 2.745, 7.879], [-8.452, -3.66, 7.879], [-4.226, -1.83, 7.879], [0.0, 0.0, 7.879], [-4.754, -6.405, 7.879], [-0.528, -4.575, 7.879], [-1.056, -9.15, 7.879], [-10.037, -5.795, 6.918], [-8.98, 3.355, 6.918], [-6.339, -8.54, 6.918], [-9.509, -1.22, 6.918], [-5.283, 0.61, 6.918], [-2.641, -11.285, 6.918], [-5.811, -3.965, 6.918], [-1.585, -2.135, 6.918], [-2.113, -6.71, 6.918]]}}, {"contact_thickness": "12 planes", "contact_strains": [-0.0023, -0.0023], "area_A2": 165.3, "weight": 0.5, "values": {"electron_barrier_eV": 0.526, "hole_barrier_eV": 1.54, "work_function_of_slab_underside_eV": 4.199, "vacuum_level_change_on_adding_sheet_eV": 0.184, "rigid_work_of_separation_J_per_m2": 0.414, "spacing_between_outer_planes_A": 2.838}, "largest_force_eV_per_A": 0.025, "structure_from_learned_potential": {"cell_A": [[-11.093, 8.235, 0.0], [-1.585, -13.725, 0.0], [0.0, 0.0, 33.195]], "symbols": ["W", "S", "S", "W", "S", "S", "W", "S", "S", "W", "S", "S", "W", "S", "S", "W", "S", "S", "W", "S", "S", "W", "S", "S", "W", "S", "S", "W", "S", "S", "W", "S", "S", "W", "S", "S", "W", "S", "S", "W", "S", "S", "W", "S", "S", "W", "S", "S", "W", "S", "S", "W", "S", "S", "W", "S", "S", "In", "In", "In", "In", "In", "In", "In", "In", "In", "Au", "Au", "Au", "Au", "Au", "Au", "Au", "Au", "Au", "In", "In", "In", "In", "In", "In", "In", "In", "In", "In", "In", "In", "In", "In", "In", "In", "In", "In", "Au", "Au", "Au", "Au", "Au", "Au", "Au", "Au", "Au", "In", "In", "In", "In", "In", "In", "In", "In", "In", "In", "In", "In", "In", "In", "In", "In", "In", "In", "Au", "Au", "Au", "Au", "Au", "Au", "Au", "Au", "Au", "In", "In", "In", "In", "In", "In", "In", "In", "In", "In", "In", "In", "In", "In", "In", "In", "In", "In", "Au", "Au", "Au", "Au", "Au", "Au", "Au", "Au", "Au", "In", "In", "In", "In", "In", "In", "In", "In", "In"], "positions_A": [[-15.408, -16.612, 24.604], [-15.413, -14.789, 26.182], [-15.398, -14.777, 23.048], [-16.994, -13.875, 24.615], [-16.995, -12.04, 26.181], [-17.002, -12.034, 23.07], [-18.59, -11.12, 24.624], [-18.58, -9.295, 26.195], [-18.578, -9.293, 23.064], [-10.653, -19.365, 24.617], [-10.657, -17.528, 26.181], [-10.641, -17.527, 23.068], [-12.244, -16.612, 24.613], [-12.241, -14.788, 26.19], [-12.248, -14.777, 23.066], [-13.827, -13.865, 24.631], [-13.827, -12.037, 26.194], [-13.816, -12.038, 23.064], [-15.403, -11.121, 24.618], [-15.407, -9.298, 26.189], [-15.409, -9.298, 23.046], [-16.992, -8.391, 24.628], [-16.992, -6.549, 26.184], [-16.995, -6.565, 23.071], [-18.583, -5.632, 24.619], [-18.58, -3.807, 26.194], [-18.582, -3.8, 23.062], [-9.062, -16.607, 24.626], [-9.067, -14.782, 26.191], [-9.068, -14.779, 23.05], [-10.652, -13.873, 24.626], [-10.654, -12.04, 26.195], [-10.647, -12.048, 23.07], [-12.239, -11.127, 24.629], [-12.242, -9.293, 26.191], [-12.248, -9.3, 23.066], [-13.829, -8.38, 24.621], [-13.828, -6.548, 26.188], [-13.813, -6.545, 23.064], [-15.406, -5.633, 24.615], [-15.404, -3.804, 26.181], [-15.422, -3.798, 23.052], [-16.999, -2.89, 24.632], [-16.991, -1.056, 26.19], [-16.995, -1.069, 23.063], [-9.069, -11.125, 24.628], [-9.07, -9.291, 26.191], [-9.067, -9.284, 23.072], [-10.657, -8.376, 24.626], [-10.652, -6.548, 26.192], [-10.659, -6.554, 23.06], [-12.236, -5.634, 24.632], [-12.242, -3.798, 26.181], [-12.236, -3.817, 23.049], [-7.481, -8.374, 24.625], [-7.488, -6.547, 26.188], [-7.486, -6.552, 23.044], [-7.39, 5.47, 20.37], [-7.937, 0.913, 20.413], [-3.675, 2.728, 20.381], [-8.49, -3.661, 20.325], [-4.224, -1.796, 20.342], [-0.009, 0.008, 20.381], [-4.732, -6.414, 20.321], [-11.614, 3.678, 20.392], [-12.164, -0.931, 20.405], [-5.292, 0.628, 19.403], [-5.811, -3.961, 19.479], [-1.588, -2.141, 19.403], [-6.339, -8.536, 19.422], [-2.094, -6.715, 19.417], [-8.983, 3.351, 19.377], [-2.634, -11.283, 19.379], [-9.504, -1.21, 19.403], [-10.043, -5.808, 19.418], [-6.339, 3.05, 18.473], [-6.867, -1.525, 18.473], [-2.641, 0.305, 18.473], [-7.396, -6.1, 18.473], [-3.17, -4.27, 18.473], [-10.037, 5.795, 18.473], [-3.698, -8.845, 18.473], [-10.565, 1.22, 18.473], [-11.093, -3.355, 18.473], [-10.037, -5.795, 16.541], [-8.98, 3.355, 16.541], [-6.339, -8.54, 16.541], [-9.509, -1.22, 16.541], [-5.283, 0.61, 16.541], [-2.641, -11.285, 16.541], [-5.811, -3.965, 16.541], [-1.585, -2.135, 16.541], [-2.113, -6.71, 16.541], [-6.339, 3.05, 15.604], [-6.867, -1.525, 15.604], [-2.641, 0.305, 15.604], [-7.396, -6.1, 15.604], [-3.17, -4.27, 15.604], [-10.037, 5.795, 15.604], [-3.698, -8.845, 15.604], [-10.565, 1.22, 15.604], [-11.093, -3.355, 15.604], [-7.396, 5.49, 14.593], [-7.924, 0.915, 14.593], [-3.698, 2.745, 14.593], [-8.452, -3.66, 14.593], [-4.226, -1.83, 14.593], [0.0, 0.0, 14.593], [-4.754, -6.405, 14.593], [-11.622, 3.66, 14.593], [-12.15, -0.915, 14.593], [-11.093, -3.355, 12.742], [-10.037, 5.795, 12.742], [-7.396, -6.1, 12.742], [-10.565, 1.22, 12.742], [-6.339, 3.05, 12.742], [-3.698, -8.845, 12.742], [-6.867, -1.525, 12.742], [-2.641, 0.305, 12.742], [-3.17, -4.27, 12.742], [-7.396, 5.49, 11.744], [-7.924, 0.915, 11.744], [-3.698, 2.745, 11.744], [-8.452, -3.66, 11.744], [-4.226, -1.83, 11.744], [0.0, 0.0, 11.744], [-4.754, -6.405, 11.744], [-11.622, 3.66, 11.744], [-12.15, -0.915, 11.744], [-10.037, -5.795, 10.762], [-8.98, 3.355, 10.762], [-6.339, -8.54, 10.762], [-9.509, -1.22, 10.762], [-5.283, 0.61, 10.762], [-2.641, -11.285, 10.762], [-5.811, -3.965, 10.762], [-1.585, -2.135, 10.762], [-2.113, -6.71, 10.762], [-1.056, -9.15, 8.874], [0.0, 0.0, 8.874], [-8.452, -3.66, 8.874], [-0.528, -4.575, 8.874], [-7.396, 5.49, 8.874], [-4.754, -6.405, 8.874], [-7.924, 0.915, 8.874], [-3.698, 2.745, 8.874], [-4.226, -1.83, 8.874], [-10.037, -5.795, 7.853], [-8.98, 3.355, 7.853], [-6.339, -8.54, 7.853], [-9.509, -1.22, 7.853], [-5.283, 0.61, 7.853], [-2.641, -11.285, 7.853], [-5.811, -3.965, 7.853], [-1.585, -2.135, 7.853], [-2.113, -6.71, 7.853], [-11.093, -3.355, 7.0], [-10.037, 5.795, 7.0], [-7.396, -6.1, 7.0], [-10.565, 1.22, 7.0], [-6.339, 3.05, 7.0], [-3.698, -8.845, 7.0], [-6.867, -1.525, 7.0], [-2.641, 0.305, 7.0], [-3.17, -4.27, 7.0]]}, "structure_after_dft": {"cell_A": [[-11.093, 8.235, 0.0], [-1.585, -13.725, 0.0], [0.0, 0.0, 33.195]], "symbols": ["W", "S", "S", "W", "S", "S", "W", "S", "S", "W", "S", "S", "W", "S", "S", "W", "S", "S", "W", "S", "S", "W", "S", "S", "W", "S", "S", "W", "S", "S", "W", "S", "S", "W", "S", "S", "W", "S", "S", "W", "S", "S", "W", "S", "S", "W", "S", "S", "W", "S", "S", "W", "S", "S", "W", "S", "S", "In", "In", "In", "In", "In", "In", "In", "In", "In", "Au", "Au", "Au", "Au", "Au", "Au", "Au", "Au", "Au", "In", "In", "In", "In", "In", "In", "In", "In", "In", "In", "In", "In", "In", "In", "In", "In", "In", "In", "Au", "Au", "Au", "Au", "Au", "Au", "Au", "Au", "Au", "In", "In", "In", "In", "In", "In", "In", "In", "In", "In", "In", "In", "In", "In", "In", "In", "In", "In", "Au", "Au", "Au", "Au", "Au", "Au", "Au", "Au", "Au", "In", "In", "In", "In", "In", "In", "In", "In", "In", "In", "In", "In", "In", "In", "In", "In", "In", "In", "Au", "Au", "Au", "Au", "Au", "Au", "Au", "Au", "Au", "In", "In", "In", "In", "In", "In", "In", "In", "In"], "positions_A": [[-15.406, -16.611, 24.647], [-15.408, -14.784, 26.216], [-15.404, -14.777, 23.079], [-16.996, -13.87, 24.658], [-16.992, -12.035, 26.218], [-16.997, -12.034, 23.1], [-18.579, -11.112, 24.659], [-18.576, -9.29, 26.23], [-18.576, -9.29, 23.088], [-10.656, -19.358, 24.653], [-10.652, -17.525, 26.218], [-10.647, -17.523, 23.098], [-12.239, -16.606, 24.657], [-12.238, -14.78, 26.224], [-12.245, -14.777, 23.088], [-13.821, -13.861, 24.66], [-13.823, -12.032, 26.225], [-13.818, -12.035, 23.084], [-15.402, -11.122, 24.654], [-15.403, -9.292, 26.217], [-15.407, -9.292, 23.076], [-16.996, -8.382, 24.66], [-16.992, -6.546, 26.218], [-16.99, -6.553, 23.096], [-18.576, -5.627, 24.651], [-18.579, -3.803, 26.222], [-18.578, -3.796, 23.081], [-9.059, -16.61, 24.66], [-9.066, -14.776, 26.216], [-9.067, -14.779, 23.077], [-10.656, -13.867, 24.655], [-10.65, -12.038, 26.22], [-10.65, -12.04, 23.088], [-12.238, -11.123, 24.66], [-12.241, -9.29, 26.22], [-12.241, -9.292, 23.09], [-13.822, -8.372, 24.653], [-13.822, -6.546, 26.224], [-13.816, -6.54, 23.088], [-15.403, -5.632, 24.658], [-15.404, -3.8, 26.218], [-15.413, -3.798, 23.084], [-16.995, -2.884, 24.662], [-16.991, -1.056, 26.227], [-16.991, -1.061, 23.087], [-9.067, -11.121, 24.658], [-9.066, -9.288, 26.221], [-9.065, -9.284, 23.094], [-10.653, -8.372, 24.661], [-10.649, -6.545, 26.226], [-10.656, -6.547, 23.085], [-12.234, -5.632, 24.662], [-12.239, -3.797, 26.218], [-12.234, -3.805, 23.081], [-7.478, -8.377, 24.656], [-7.486, -6.545, 26.217], [-7.484, -6.546, 23.077], [-7.391, 5.49, 20.252], [-7.923, 0.91, 20.275], [-3.684, 2.737, 20.256], [-8.464, -3.662, 20.223], [-4.22, -1.819, 20.228], [-0.006, 0.011, 20.258], [-4.75, -6.41, 20.218], [-11.623, 3.67, 20.264], [-12.16, -0.926, 20.262], [-5.283, 0.613, 19.322], [-5.811, -3.964, 19.354], [-1.583, -2.136, 19.321], [-6.341, -8.541, 19.33], [-2.11, -6.712, 19.331], [-8.981, 3.354, 19.324], [-2.641, -11.284, 19.307], [-9.508, -1.217, 19.325], [-10.04, -5.796, 19.328], [-6.339, 3.05, 18.418], [-6.867, -1.525, 18.418], [-2.641, 0.305, 18.418], [-7.396, -6.1, 18.418], [-3.17, -4.27, 18.418], [-10.037, 5.795, 18.418], [-3.698, -8.845, 18.418], [-10.565, 1.22, 18.418], [-11.093, -3.355, 18.418], [-10.037, -5.795, 16.505], [-8.98, 3.355, 16.505], [-6.339, -8.54, 16.505], [-9.509, -1.22, 16.505], [-5.283, 0.61, 16.505], [-2.641, -11.285, 16.505], [-5.811, -3.965, 16.505], [-1.585, -2.135, 16.505], [-2.113, -6.71, 16.505], [-6.339, 3.05, 15.555], [-6.867, -1.525, 15.555], [-2.641, 0.305, 15.555], [-7.396, -6.1, 15.555], [-3.17, -4.27, 15.555], [-10.037, 5.795, 15.555], [-3.698, -8.845, 15.555], [-10.565, 1.22, 15.555], [-11.093, -3.355, 15.555], [-7.396, 5.49, 14.607], [-7.924, 0.915, 14.607], [-3.698, 2.745, 14.607], [-8.452, -3.66, 14.607], [-4.226, -1.83, 14.607], [0.0, 0.0, 14.607], [-4.754, -6.405, 14.607], [-11.622, 3.66, 14.607], [-12.15, -0.915, 14.607], [-11.093, -3.355, 12.71], [-10.037, 5.795, 12.71], [-7.396, -6.1, 12.71], [-10.565, 1.22, 12.71], [-6.339, 3.05, 12.71], [-3.698, -8.845, 12.71], [-6.867, -1.525, 12.71], [-2.641, 0.305, 12.71], [-3.17, -4.27, 12.71], [-7.396, 5.49, 11.772], [-7.924, 0.915, 11.772], [-3.698, 2.745, 11.772], [-8.452, -3.66, 11.772], [-4.226, -1.83, 11.772], [0.0, 0.0, 11.772], [-4.754, -6.405, 11.772], [-11.622, 3.66, 11.772], [-12.15, -0.915, 11.772], [-10.037, -5.795, 10.787], [-8.98, 3.355, 10.787], [-6.339, -8.54, 10.787], [-9.509, -1.22, 10.787], [-5.283, 0.61, 10.787], [-2.641, -11.285, 10.787], [-5.811, -3.965, 10.787], [-1.585, -2.135, 10.787], [-2.113, -6.71, 10.787], [-1.056, -9.15, 8.911], [0.0, 0.0, 8.911], [-8.452, -3.66, 8.911], [-0.528, -4.575, 8.911], [-7.396, 5.49, 8.911], [-4.754, -6.405, 8.911], [-7.924, 0.915, 8.911], [-3.698, 2.745, 8.911], [-4.226, -1.83, 8.911], [-10.037, -5.795, 7.959], [-8.98, 3.355, 7.959], [-6.339, -8.54, 7.959], [-9.509, -1.22, 7.959], [-5.283, 0.61, 7.959], [-2.641, -11.285, 7.959], [-5.811, -3.965, 7.959], [-1.585, -2.135, 7.959], [-2.113, -6.71, 7.959], [-11.093, -3.355, 6.995], [-10.037, 5.795, 6.995], [-7.396, -6.1, 6.995], [-10.565, 1.22, 6.995], [-6.339, 3.05, 6.995], [-3.698, -8.845, 6.995], [-6.867, -1.525, 6.995], [-2.641, 0.305, 6.995], [-3.17, -4.27, 6.995]]}}], "run_times": ["starting structure from the learned potential PET-MAD, 2 runs (138 to 165 atoms): 38 to 73 s each on 16 vCPUs (AMD EPYC, Intel Xeon).", "r²SCAN+rVV10 relaxation in our DFT code, 2 runs (138 to 165 atoms): 686 to 1,064 s each on 60 vCPUs (AMD EPYC).", "r²SCAN+rVV10 single point in our DFT code, 2 runs (138 to 165 atoms): 324 to 401 s each on 60 vCPUs (AMD EPYC).", "r²SCAN+rVV10 single points on the whole and its two parts in our DFT code, 2 runs (138 to 165 atoms): 273 to 302 s each on 60 vCPUs (AMD EPYC)."]}